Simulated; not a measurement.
{"formula": "Sc3GeTe2", "space_group": "C2/c", "property": "plasma frequency and Fermi velocity", "method": {"name": "r²SCAN", "program": "The DFT code and BoltzTraP2 26.3.1", "known_error": "In our tests on 28 metals, its plasma frequencies missed the measured ones by 13% in the median and were mostly too high, most of all in the magnets Fe and FeSn, at 1.7 and 2.6 times the measured."}, "notes": ["BoltzTraP2 interpolated the bands from 1528 irreducible k-points. The sums over the Fermi surface are at 300 K, without spin–orbit coupling. The plasma frequency is Drude's, unscreened. All electrons are taken to have one mean free path λ, which isn't calculated. Correlations that make electrons heavier are left out."], "structure": {"cell": {"a": 7.136, "b": 12.201, "c": 7.039, "beta": 109.74}, "sites": [["Sc", "4c", 0.25, 0.25, 0], ["Sc", "8f", 0.2117, 0.072, 0.4942], ["Ge", "4e", 0, 0.9099, 0.25], ["Te", "4e", 0, 0.2587, 0.25], ["Te", "4e", 0, 0.5808, 0.25]], "relaxed_in": "r²SCAN", "starting_structure": "a calculated one from the Alexandria database"}, "values": {"plasma_frequency_eV": 3.2, "rms_fermi_velocity_1e5_m_per_s": 4.86, "resistivity_times_mean_free_path_1e-16_ohm_m2": 24.1, "lowest_plasma_frequency_eV": 2.89, "highest_plasma_frequency_eV": 3.39, "resistivity_times_mean_free_path_along_best_axis_1e-16_ohm_m2": 21.2, "resistivity_times_mean_free_path_along_worst_axis_1e-16_ohm_m2": 29.0}, "ground_state": {"method": "r²SCAN", "program": "dft", "energy_above_hull_meV_per_atom": 18, "magnetic_order": "none"}, "notes_on_the_results": {"notes": ["The plasma frequency is 3.39 eV along b, 3.30 at 4° from the normal to the ab plane and 2.89 at 4° from a, with a root mean square of 3.20. On their own k-mesh, these sums have 0.40 states per eV and atom at the Fermi level.", "The resistivity times λ is 21.2 × 10⁻¹⁶ Ω m² along b, 23.5 at 4° from the normal to the ab plane and 29.0 at 4° from a, with a harmonic mean of 24.1.", "The remaining notes are on the crystal's structure and ground state.", "The crystal lies 18 meV per atom above another structure of this formula, one from Alexandria in space group Fddd."]}, "run_times": {"this_property": ["r²SCAN single point with band energies, 7 runs (12 atoms, 180 k-points): from 11 s (bands at 88 k-points) to 73 s (bands at 1,528 k-points) on 16 vCPUs (AMD EPYC), summing to 4.4 min.", "BoltzTraP2, band interpolation and Boltzmann transport, 4 runs (12 atoms, 5 bands): from 4 s (88 irreducible k-points) to 13 s (1,528 irreducible k-points) on 4 vCPUs (AMD EPYC), summing to 27 s.", "Together these used 72 vCPU-minutes."]}}